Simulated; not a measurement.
{"title": "Diffusion of Os through ordered TiAlN₂, by N vacancies", "series": ["Guests in ordered TiAlN₂, on the N site", "Os in conducting nitrides, on a non-metal's site"], "method": "Plane-wave PAW DFT in our DFT code, in a neutral periodic cell of the ideal crystal, of fixed size, at 0 K, with no zero-point energy or spin–orbit coupling. The learned potential PET-OMat-S 1.0 proposed starting structures, and gives none of the values. r²SCAN relaxed them with quicker settings: a 2×2×2 k-mesh, a smearing of 0.2 eV, coarser grids, larger cores for a host's late metals, and plane waves that fade out around 390 eV. r²SCAN's energies are single points at those structures, on a 6×6×6 mesh (interpolated from a coarser one) with that cutoff at 570 eV and a search for lower electronic and magnetic states, and are extrapolated from a smearing of 0.1 eV to none. PBEsol, RPBE and optB86b-vdW gave single points on the coarse mesh, with spin only where r²SCAN has moments and with those structures stretched to each one's own lattice, and take r²SCAN's correction for the mesh.", "search": "The potential found 19 forms and tried 83 paths between them. r²SCAN then made 17 relaxations, screened the saddles that could matter by single points, and made 6 climbing-image elastic bands, from bent starts. No saddle's vibrations were calculated. The search allows one vacancy, within 5.1 Å of the guest, and at most one host atom on a wrong site, so it leaves out clusters of vacancies. This is diffusion through the perfect lattice, while in a real film grain boundaries are often much faster.", "definitions": "The migration barrier is the highest saddle of the lowest path found on which the guest can travel without end, over the defect's lowest form. The pair has to travel as a whole, so the vacancy must also get round the guest, or leave it and come back. A binding energy is positive where the two attract. The activation energies are the highest saddle over the lone guest on its site, with and without the cost of making the vacancy, and hold at low temperature while few guests are paired. But where a vacancy costs less than the binding energy, most guests on these sites are paired in equilibrium, so the one with equilibrium vacancies counts from the pair, and equals the migration barrier. Clusters aren't allowed for. A guest that prefers another sort of site has to pay that difference too. A removed host atom joins its own pure element (hexagonal close-packed Ti; face-centred cubic Al; N₂ gas), so energies for different sites aren't for one equilibrium. A relaxation volume is by how much the defect would swell the crystal at a fixed shape (which the bulk modulus also assumes), and directions are on the conventional cell's three axes.", "known_errors": "Against measurements, the main method's activation energies with equilibrium vacancies, taken at a pure element's chemical potential or midway between the two and not at these records' narrower limits, were 51% off on average (2.25 eV, and at worst 101% too high, for Mo in MoSi₂) for 10 cases in TiC, ZrC, NbC, NiAl, MoSi₂, TiSi₂, CoSi₂ and TiN, and 9 were too high. That misses our mark for the values. The other functionals erred alike. The cell's size and the search's limits explain a part. The rest, which wasn't tested, is probably that real samples are off stoichiometry, and diffuse by clusters of defects or along boundaries. So diffusion in a real film may be many decades faster. The barrier wasn't checked apart from the other terms. In tests, a final mesh 1.6 times as dense moved 9 barriers by 0.01 eV on average (0.4% of their size, and 0.03 eV at most), and 21 vacancies' formation energies by 0.03 eV on average (1.4% of their size, and 0.13 eV at most). Cells of twice the size moved 14 barriers by 0.09 eV on average (3.0% of their size, and 0.39 eV at most), and 12 vacancies' formation energies by 0.07 eV on average (2.3% of their size, and 0.29 eV at most). VASP in our DFT code's place moved 7 barriers by 0.01 eV on average (0.3% of their size, and 0.02 eV at most), and 4 vacancies' formation energies by 0.01 eV on average (0.3% of their size, and 0.02 eV at most). The search can miss a lower path or form. Of 53 routes that a test searched again, twice as hard and with other potentials, 4 ended with a saddle or a resting form over 0.1 eV lower, and 2 with one that much higher, by up to 23% of the barrier. Binding energies are less sure in proportion. The denser mesh moved 7 of them by 0.03 eV on average (9% of their size, and 0.06 eV at most), and the larger cells moved 10 by 0.04 eV (10%, and 0.14 eV at most).", "host": {"name": "ordered TiAlN₂", "structure": "rock salt with its two metals in the γ-LiFeO₂ order, as a model of the random alloy", "space_group": "I4_1/amd (141)", "r²SCAN lattice constants, Å": [4.155, 4.155, 8.316], "r²SCAN bulk modulus, GPa": 278, "supercell": "128 sites, at least 11.75 Å from their images", "formation energy, eV per atom": {"r²SCAN": -1.56, "PBEsol": -1.51, "RPBE": -1.14, "optB86b-vdW": -1.54}, "r²SCAN mean Bader charges, e": {"Ti": 1.84, "Al": 2.54, "N": -2.19}}, "values": {"migration barrier, eV": {"r²SCAN": 3.73, "PBEsol": 3.41, "RPBE": 3.24, "optB86b-vdW": 3.48}, "vacancy's formation energy, eV": {"against pure N": {"r²SCAN": 4.14, "PBEsol": 3.79, "RPBE": 3.1, "optB86b-vdW": 3.96}}, "activation energy with equilibrium vacancies, eV": {"against pure N": {"r²SCAN": 6.46, "PBEsol": 6.0, "RPBE": 5.12, "optB86b-vdW": 6.18}}, "binding energy of the lowest pair, eV": {"r²SCAN": 1.41, "PBEsol": 1.2, "RPBE": 1.22, "optB86b-vdW": 1.26}, "activation energy at a fixed concentration of vacancies, eV": {"r²SCAN": 2.31, "PBEsol": 2.21, "RPBE": 2.02, "optB86b-vdW": 2.22}, "the path's highest hop that moves the guest": {"in which": "the guest moves 1.06 Å", "its top over the lowest pair, eV": {"r²SCAN": 1.03, "PBEsol": 0.99, "RPBE": 1.0, "optB86b-vdW": 0.96}}, "directions": "That barrier is for travel in all three dimensions.", "agreement": "r²SCAN, PBEsol, RPBE and optB86b-vdW put the migration barrier from 3.24 to 3.73 eV, a spread of 13% of r²SCAN's value."}, "rates": {"about": "Each is log₁₀ of a rate in s⁻¹, as ν exp(−E/kT) with that functional's energy. ν is 11 THz, the frequency in a sine-shaped well of the limiting hop's r²SCAN height, length and mass. That leaves out the entropy and the number of equivalent hops, which can add two or more decades, and an error of 0.1 eV is 0.75 decades at 400 °C.", "one pair's passages over the highest saddle": {"100 °C": {"r²SCAN": -37.3, "PBEsol": -33.0, "RPBE": -30.7, "optB86b-vdW": -34.0}, "400 °C": {"r²SCAN": -14.8, "PBEsol": -12.5, "RPBE": -11.2, "optB86b-vdW": -13.0}, "800 °C": {"r²SCAN": -4.4, "PBEsol": -2.9, "RPBE": -2.1, "optB86b-vdW": -3.3}}}, "the lowest form, in r²SCAN": {"form": "The guest lies off the sites, 1.11 Å from the nearest. Empty sites: N (1.1 Å from the guest), N (1.9 Å from the guest).", "guest's nearest atoms' distances, Å": {"Al": [2.19, 2.2], "Ti": [2.26, 2.54, 2.61], "N": [2.34, 2.37]}, "guest's Bader charge, e": -2.63, "guest's Bader volume, Å³": 24.7, "guest's moment, μB": 0.0, "relaxation volume, Å³": 18.7, "atoms around the guest (x y z from it, Å)": "Al 0.86 -1.14 1.66; Al 0.83 1.71 -1.10; Ti -1.86 -0.87 -0.93; N -1.73 -0.76 1.38; N -1.74 1.33 -0.89; Ti -1.71 1.34 1.30; Ti 2.43 -0.68 -0.67; Ti 0.45 -0.70 -2.76; Al 0.46 -2.76 -0.72; Ti 2.51 1.29 1.25; N 2.70 1.43 -0.94; N 2.71 -0.83 1.49; N 0.47 1.39 -2.89; N 0.50 -2.95 1.28; N -1.65 -2.86 -0.88; N -1.63 -0.74 -2.97"}, "the highest saddle, in r²SCAN": {"on a hop in which": "an atom of N moves 3.13 Å", "guest's nearest atoms' distances, Å": {"N": [2.01, 2.55], "Ti": [2.23, 2.46], "Al": [2.23, 2.26, 2.61]}, "guest's Bader charge, e": -2.18, "guest's Bader volume, Å³": 22.4, "guest's moment, μB": 0.01, "relaxation volume, Å³": 23.6, "atoms around the guest (x y z from it, Å)": "N -0.39 0.51 1.91; Ti -1.97 -0.61 -0.86; Al 0.64 1.95 -0.89; Al 0.77 -0.90 1.92; Ti 2.35 -0.47 -0.54; N -1.84 1.61 -0.75; Al 0.38 -2.52 -0.58; Ti -1.75 1.62 1.34; Ti 0.36 -0.48 -2.68; N 0.41 -2.69 1.47; N 2.58 -0.54 1.66; N 2.55 1.68 -0.76; Ti 2.38 1.58 1.43; N 0.37 1.65 -2.72; N -1.78 -2.60 -0.74; N -1.72 -0.48 -2.85; Ti -1.71 -2.50 1.46"}, "path": {"about": "Energies here are r²SCAN's with the quicker settings, over form A, which is the lowest with the final ones. These hops can be repeated without end, and each round advances the guest by 2.08 Å along [0 1 0] on average.", "forms": {"A": {"energy, eV": 0.0, "form": "The guest lies off the sites, 1.11 Å from the nearest. Empty sites: N (1.1 Å from the guest), N (1.9 Å from the guest)."}, "B": {"energy, eV": 0.43, "form": "The guest lies off the sites, 0.8 Å from the nearest. Empty sites: N (0.8 Å from the guest), N (2.4 Å from the guest)."}}, "hops": [{"from": "A", "to": "B", "in which": "an atom of N moves 3.13 Å", "top, eV": 3.7}, {"from": "B", "to": "B", "in which": "the guest moves 1.06 Å", "top, eV": 0.99}, {"from": "B", "to": "A", "in which": "an atom of N moves 3.13 Å", "top, eV": 3.7}, {"from": "A", "to": "A", "in which": "the guest moves 0.78 Å", "top, eV": 0.04}]}, "run_times": ["r²SCAN relaxation of the perfect supercell, in our DFT code (128 atoms): 61 s on 16 vCPUs (AMD EPYC).", "r²SCAN single points at the full cutoff, on the fine mesh with a search for lower electronic states, and on the coarse mesh, in our DFT code, 2 runs (127 to 128 atoms): 1,390 to 1,882 s each on 16 vCPUs (AMD EPYC, Intel Xeon).", "single points in PBEsol, RPBE, optB86b-vdW, in our DFT code, 2 runs (127 to 128 atoms): 119 to 121 s each on 8 vCPUs (AMD EPYC).", "relaxations of a reference crystal or molecule in each functional, in our DFT code, 10 runs (1 to 8 atoms): 6 to 370 s each on 8 vCPUs (AMD EPYC, Intel Xeon).", "a search for forms and paths with the learned potential PET-OMat-S 1.0, which only proposes structures (127 atoms): 1,011 s on 8 vCPUs (AMD EPYC).", "a stretch of the search for the lowest path, which is many r²SCAN relaxations and elastic bands, in our DFT code (127 atoms): 680 s on one H100.", "r²SCAN single points at the full cutoff, on the fine mesh with a search for lower electronic states, and on the coarse mesh, in our DFT code, 5 runs (127 to 128 atoms): 47 to 73 s each on one H100.", "single points in PBEsol, RPBE, optB86b-vdW, in our DFT code, 2 runs (127 to 128 atoms): 10 to 86 s each on one H100.", "a search for single sites' forms with the learned potential PET-OMat-S 1.0, which only proposes structures, 2 runs (127 to 128 atoms): 108 to 343 s each on 4 vCPUs (AMD EPYC, Intel Xeon).", "r²SCAN relaxations of one site, in our DFT code, 2 runs (127 to 128 atoms): 102 to 223 s each on 8 vCPUs (AMD EPYC, AMD EPYC 9755)."]}